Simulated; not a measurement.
{"formula": "Cu3TaTe4", "space_group": "P-43m", "property": "surface energy and band edges", "of": {"face": "(1 1 1)", "terminations": ["Ta, with Te at 0.76 Å beneath it as cut", "3 Cu, with 3 Te at 0.82 Å beneath it as cut"]}, "method": {"name": "r²SCAN+rVV10 on a slab, with HSE06 for the band edges that are marked so", "program": "dft", "known_error": "In our tests on ten faces, ionisation energies were on average 0.4 eV off in HSE06 and 0.8 in r²SCAN, and up to 1.1 and 1.7 too low (MgO), and seven faces' affinities 0.3 and 0.4 eV off on average, and up to 0.9 and 1.2; the surface energy is untested."}, "notes": ["The band edges given are the crystal's own.", "The surface stress is rough: in our test on one face of a metal, it went from 0.8 to 1.9 N/m with the mesh and the thickness.", "The slab's two sides differ, so its energy and stress are their means, and any pair of numbers is in the order of the terminations.", "The slab is bare and stoichiometric. A learned potential (PET-OMat) chose its cut and starting positions, from which r²SCAN+rVV10 relaxed it, with its middle held. A reconstruction may have been missed.", "The values leave out spin–orbit coupling.", "The remaining notes are on the crystal's structure and ground state.", "r²SCAN+rVV10 puts Cu's and Ag's filled d levels too high, so such a compound's gap is typically 0.6 to 1.1 eV too narrow, and can close."], "caution": "Some of these results are doubtful; see the notes after them.", "structure": {"cell": {"a": 5.903}, "sites": [["Cu", "3c", 0, 0.5, 0.5], ["Ta", "1b", 0.5, 0.5, 0.5], ["Te", "4e", 0.2409, 0.2409, 0.2409]], "relaxed_in": "r²SCAN+rVV10", "starting_structure": "a calculated one from the Materials Project", "slab": {"atoms": 48, "thickness_A": 20.4, "surface_cell": {"a": 8.35, "b": 8.35, "gamma": 60.0}}}, "values": {"mean_surface_energy_J_per_m2": 0.76, "ionisation_energy_eV": [4.2, 5.58], "electron_affinity_eV": [2.94, 4.32], "ionisation_energy_hse06_eV": [4.18, 6.04], "electron_affinity_hse06_eV": [2.45, 4.32], "work_function_eV": [4.16, 5.54], "mean_tensile_surface_stress_averaged_over_directions_N_per_m": 0.1, "outer_atoms_move_out_from_slab_middle_A": [{"Ta": -0.1}, {"Cu": -0.48}]}, "ground_state": {"method": "r²SCAN+rVV10", "program": "dft", "energy_above_hull_meV_per_atom": 0, "magnetic_order": "none"}, "notes_on_the_results": {"notes": ["Relaxing moves Te atoms by up to 1.3 Å, so the values are of a face that has rearranged, and may no longer end as it was cut.", "The slab has next to no gap, because its faces have states of their own or charge passes between them. Moments or a larger reconstruction could open a gap and lower the energy.", "HSE06 was run on a mesh that is coarse for a slab with no gap, so its band edges are less sure.", "The cut breaks 5.0 Cu–Te (2.59 Å) and 1.7 Ta–Te (2.65 Å) bonds per nm², besides 5.0 Cu–Ta (2.95 Å) contacts, for the two new faces together."]}, "run_times": {"this_property": ["The learned potential PET-OMat, first guess at the structure, which DFT may not use (8 atoms): 17 s on 4 vCPUs (Intel Xeon).", "The learned potential PET-OMat, screening and relaxations of candidate slabs, 3 runs (at most 128 atoms): from 42 s (1 face) to 3.3 min (8 faces) on 16 vCPUs, summing to 4.8 min.", "r²SCAN+rVV10 single point, 9 runs (cell with vacuum): from 17 s (32 atoms, 16 k-points) to 1.7 min (48 atoms, 49 k-points) on 16 vCPUs (AMD EPYC), summing to 7.9 min.", "r²SCAN+rVV10 single point, 10 runs: from 6 s (8 atoms, 72 k-points) to 1.9 min (8 atoms, 980 k-points) on 4 vCPUs, summing to 7.5 min.", "r²SCAN+rVV10 relaxation in a fixed cell, 7 runs (cell with vacuum): from 18 s (32 atoms, 4 k-points, 5 steps) to 93 s (48 atoms, 25 k-points, 4 steps) on 16 vCPUs (AMD EPYC), summing to 4.9 min.", "r²SCAN+rVV10 single point with band energies, 3 runs (cell with vacuum): from 75 s (64 atoms, 9 k-points, bands at 10 k-points) to 2.3 min (40 atoms, 12 k-points, bands at 29 k-points) on 16 vCPUs (AMD EPYC), summing to 5.5 min.", "r²SCAN+rVV10 single point with band energies, 2 runs (8 atoms, bands at 1 k-point): 8 s (32 k-points) and 9 s (5×5×5 k-mesh) on 4 vCPUs (AMD EPYC).", "HSE06 single point with band energies (8 atoms, 5×5×5 k-mesh, bands at 6 k-points): 42 s on 16 vCPUs (Intel Xeon).", "HSE06 single point, 3 runs (cell with vacuum): from 17 min (24 atoms, 6 k-points) to 64 min (48 atoms, 4 k-points) on 16 vCPUs (AMD EPYC), summing to 1.9 h.", "Together these used 36 vCPU-hours.", "These runs were for 4 cuts of its faces together."]}}